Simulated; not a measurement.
{"formula": "CaNbF7", "space_group": "P2_1/m", "property": "electric field gradients and quadrupole couplings", "method": {"name": "r²SCAN", "program": "dft", "known_error": "In our tests on 74 crystals, 83 quadrupole couplings of various elements lay typically 10% from the measured ones, and within 25% four times in five, though small ones can be far off."}, "notes": ["The gradients are for atoms at rest. Vzz is the tensor's principal value of largest size. A coupling is the size of eQVzz/h, for the isotope's tabulated quadrupole moment Q (Stone, IAEA, INDC(NDS)-0833, 2021). A site's number counts its element's sites in the structure's order.", "The remaining notes are on the crystal's structure and ground state.", "The gap of a halide in r²SCAN is typically 25 to 35% too narrow, by our tests."], "values": {"sites": {"Ca": {"Vzz_1e21_V_per_m2": -0.91, "asymmetry": 0.29, "isotope": "43Ca", "quadrupole_coupling_size_MHz": 0.895, "highest_NQR_line_MHz": 0.19}, "Nb": {"Vzz_1e21_V_per_m2": -3.36, "asymmetry": 0.18, "Vzz_axis": "along c", "isotope": "93Nb", "quadrupole_coupling_size_MHz": 26.0, "highest_NQR_line_MHz": 4.33}, "F1": {"Vzz_1e21_V_per_m2": 9.31, "asymmetry": 0.52}, "F2": {"Vzz_1e21_V_per_m2": 9.13, "asymmetry": 0.64}, "F3": {"Vzz_1e21_V_per_m2": 10.6, "asymmetry": 0.16}, "F4": {"Vzz_1e21_V_per_m2": 8.65, "asymmetry": 0.76}, "F5": {"Vzz_1e21_V_per_m2": 9.5, "asymmetry": 0.46}}}, "structure": {"cell": {"a": 4.757, "b": 7.016, "c": 6.522, "beta": 94.76}, "sites": [["Ca", "2e", 0.0265, 0.25, 0.3246], ["Nb", "2e", 0.4765, 0.25, 0.7818], ["F", "2e", 0.1747, 0.25, 0.9569], ["F", "2e", 0.5998, 0.25, 0.4988], ["F", "2e", 0.6704, 0.25, 0.0606], ["F", "4f", 0.1923, 0.0744, 0.6323], ["F", "4f", 0.3131, 0.5181, 0.2162]], "relaxed_in": "r²SCAN", "starting_structure": "a guess, made by putting other elements into another crystal's structure, and relaxing or resizing it with learned potentials"}, "ground_state": {"method": "r²SCAN", "program": "dft", "energy_above_hull_meV_per_atom": 0, "magnetic_order": "none"}, "notes_on_the_results": {"notes": ["By Löwdin's projections, Nb's d orbitals hold 2.63 electrons, and dxy + dx²−y² − (dxz + dyz)/2 − dz² is −0.01, with z along the axis of Vzz. These counts move charge from anions to cations, so they compare only between sites with like neighbours, and to about 0.03 electron. A positive imbalance makes Vzz more positive, but uneven p orbitals, which aren't counted, often outweigh it."]}, "run_times": {"this_property": ["r²SCAN single point with electric field gradients (18 atoms, 200 k-points): 9 s on 16 vCPUs (AMD EPYC).", "r²SCAN single point (18 atoms, 200 k-points): 12 s on 16 vCPUs (AMD EPYC).", "Together these used 5.6 vCPU-minutes."]}}